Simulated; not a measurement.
{"formula": "Ba6Mn5O15", "space_group": "R32", "property": "orbital make-up of the electronic states", "method": {"name": "r²SCAN+U (U = 1.7 eV on Mn), with Löwdin's projections of the states", "program": "our DFT code", "known_error": "In our tests on eleven compounds of Cr to Ni, VASP's U, which acts on other orbitals than our DFT code's, gave the d states 1 to 9 points more of the valence edge, in one made the lowest empty state another band's, and moved the d states' centre up by up to 0.4 eV and the anion's p down by up to 0.6 in the five where those were compared, while another choice of orbitals often changes a share by 10 to 60% of itself."}, "notes": ["Our DFT code projects the states on free atoms' orbitals, made orthogonal by Löwdin's method, and our own script averages over energy, so counts and shares are approximate.", "A shell's centre is the mean energy of the middle 80% of its filled states, over all its element's atoms, and its marks are the means around their 10% and 90% points. Its count includes its share of the bonds, so a formally empty shell has one too.", "What a shell has below the lowest energy that is counted, as in the 2s bands of N, O and F, is left out, so its count can be short.", "Energies are from the valence-band top, and states are counted down to −12 eV, or −17 for Ba 5p. A shell may have gaps between its marks, so its centre is a mean and needn't be a level. Weight in a distant band can pull a mark far out, and the centre too.", "The U lowers the filled states of the shell that it acts on and raises the empty ones, so these figures depend on its size.", "The shares of the highest filled and the lowest empty state are means over any states that are degenerate with them. Those within 0.3 eV can differ, since a flatter band nearby can outweigh that state.", "The rest of the states lies in shells that aren't named, such as most elements' outer s, or in no orbital, as between the atoms. Most metals' empty p shells aren't projected on, so their neighbours' counts and shares take in part of that weight.", "The empty d shell of Ba is projected on for the shares, and not for the counts.", "The d shell of Ba is wide enough to take in part of the neighbours' states, so its weight in the filled states can be too high.", "These states are calculated without spin–orbit coupling, which would split Ba 5p.", "The remaining notes are on the crystal's structure and ground state.", "In our tests on oxides, the gap in r²SCAN with a U missed measured ones by 0.5 eV on average, and was about as often too wide as too narrow.", "r²SCAN+U can choose the wrong magnetic order, or give one to a crystal that really has none."], "values": {"filled_shells": {"Ba 5p": {"electrons_per_atom": 5.9, "centre_eV": -11.61, "lower_mark_eV": -12.1, "upper_mark_eV": -10.4}, "Mn 3d": {"electrons_per_atom": 4.9, "centre_eV": -4.04, "lower_mark_eV": -6.1, "upper_mark_eV": -1.4}, "O 2p": {"electrons_per_atom": 5.1, "centre_eV": -2.98, "lower_mark_eV": -5.2, "upper_mark_eV": -1.4}}, "shares_within_0.3_eV_of_the_valence_band_top_percent": {"O 2p": 55, "Mn 3d": 41, "Ba 5d": 2, "the rest": 2}, "shares_within_0.3_eV_of_the_conduction_band_bottom_percent": {"Mn 3d": 59, "O 2p": 31, "Ba 5d": 6, "the rest": 5}, "shares_of_the_highest_filled_state_percent": {"O 2p": 56, "Mn 3d": 41, "Ba 5d": 1, "the rest": 2}, "shares_of_the_lowest_empty_state_percent": {"Mn 3d": 58, "O 2p": 27, "Ba 5d": 10, "the rest": 4}}, "structure": {"cell": {"a": 10.062, "c": 12.893}, "sites": [["Ba", "9d", 0.6467, 0, 0], ["Ba", "9e", 0.3325, 0, 0.5], ["Mn", "3a", 0, 0, 0], ["Mn", "6c", 0, 0, 0.2069], ["Mn", "6c", 0, 0, 0.4041], ["O", "9e", 0.8548, 0, 0.5], ["O", "18f", 0.007, 0.8532, 0.1257], ["O", "18f", 0.0072, 0.1516, 0.6861]], "relaxed_in": "r²SCAN+U (U = 1.7 eV on Mn)", "starting_structure": "a guess, made by putting other elements into another crystal's structure, and relaxing or resizing it with learned potentials"}, "ground_state": {"method": "r²SCAN+U", "program": "our DFT code", "energy_above_hull_meV_per_atom": 1, "magnetic_order": "antiferromagnetic"}, "notes_on_the_results": {"notes": ["The highest energy at which Ba 5p holds most of the states is −11.14 eV, and the next band begins 4.30 eV above that."]}, "run_times": {"this_property": ["Our DFT code, r²SCAN+U single point with density of states, 2 runs (52 atoms, 3×3×3 k-mesh, 7×7×7 k-mesh for the density of states, spin-polarised): 11 to 13 min each on 16 vCPUs (AMD EPYC).", "Of these, the runs added for the analysis of the shells (methods run: r²SCAN+U) used 3.0 vCPU-hours.", "Of these, the runs added for the analysis of the band edges (methods run: r²SCAN+U) used 3.4 vCPU-hours.", "A calculation may also rest on runs that weren't added for it."]}}